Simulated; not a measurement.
{"title": "the first reaction of F₂ near the C–Si back bond of (*Si)₂(*SiF)CF, on Si(100)-(2×1), with one F on each dimer atom", "sort": "an etchant's first reaction at a bond", "process": "chemical etching, by neutral molecules or atoms in a vacuum, with no ions, light or solvent", "equation": "the surface + F₂(g) → F (on a further Si46 and a further Si54) + F (on its neighbour Si41), with the surface's Si46–Si54 parted", "notation": "A star marks an atom that is bound to the rest of the solid, a dot a dangling bond, and (g) one molecule or atom in the gas.", "surface": "Si(100)-(2×1), with one F on each dimer atom. C took the place of the reacting Si atom.", "molecules": ["F₂, fluorine"], "method": {"slab": "The slab was cut from the bulk crystal, with 7 atomic layers and an H-capped back. The lowest 2 layers and their H are held. For this record DFT relaxed all but the 32 held atoms of the slab's 80 (Si₅₅CH₁₆F₈), in a periodic cell of 10.87 by 10.87 Å at 90° (1.18 nm²) that is 25 Å high. The cell's sides and the held atoms' places were set beforehand, with our DFT code, another plane-wave PAW code.", "dft": "Plane-wave PAW DFT in VASP 6.6.1, with a cutoff of 500 eV, a 2×2 mesh of k-points shifted from Γ by 0.5 and 0.5 of a step, Gaussian smearing of 0.01 eV and a dipole correction. Each gas is one molecule in a box, at the same cutoff. The PAW datasets are VASP's C_GW_new, F_GW_new, H_GW and Si, whose projectors are applied in real space on slabs. Structures were converged on r²SCAN+rVV10's own forces, to 0.03 eV/Å unless a doubt says otherwise, by our optimiser, in which a learned potential only chooses the next point. Each energy is then a single point from a fresh start, with its total moment held at a whole number. Where a closed shell on a slab had orbitals that polarise easily, or a narrow gap, a start with opposed moments was tried too, and a triplet if that won, if the gap was narrow or, in r²SCAN+rVV10, if one atom had filled and empty levels close together. A molecule with a small gap was tried at other total moments. Other methods began from r²SCAN+rVV10's moments, and on a slab kept an open shell's total. The lowest state is given, and that search can miss a lower one. The values in HSE06-D3(BJ), rev-vdW-DF2 and RPBE are such single points on r²SCAN+rVV10's structures, and not those methods' own minima or saddles. RPBE has no dispersion term, so can put a state that dispersion binds, as it does a large adsorbed molecule, far too high. Short launches in RPBE start each run, seed its spins, and print the charges of r²SCAN+rVV10's orbitals, which they then hold still. Their energies and forces, of which VASP can warn, aren't used. HSE06's exact exchange is on VASP's coarser grid (PRECFOCK = Fast), which by an estimate puts about 1% of such cases off by 0.02 to 0.05 eV, or over 10% of a small value.", "search": "Paths were searched with the potential PET-MAD (PET-MAD-S 1.6, learned from r²SCAN without spin), with D3(BJ) added. From 5 choices of reacting atoms it relaxed 80 poses with the bonds half made, tried to climb from 16 of them to saddles, and drove the bonds from 10 other starts, and found 10 paths, repeats included. The choices were of these sorts: end on; side on. 2 of the lowest paths were then tried in DFT. The record gives one that runs downhill from the gas if there is one, and otherwise the lowest, preferring those without side reactions. Each saddle has a negative curvature in DFT, and was followed down on both sides. A lower path, or another reaction altogether, may exist. Any barrier between the gas and the path's start wasn't searched for in DFT. Beside those counts, a second search from 34 new starts, with another learned potential, offered DFT no further path. Paths that begin after some other reaction were refused. DFT also relaxed an adsorbed form that an earlier search had met on this surface, for this step or another. That gave the adsorbed complex, in which the gas lies 5.0 Å from the nearest of the surface's reacting atoms.", "zero_point_terms": "They are harmonic, from the vibrations of 10 atoms at and around the reacting bonds, with all the others held. DFT's are from central differences of 0.03 Å, which soften the turning of an X–H, so that a free H₂'s or HF's reads up to about 200i cm⁻¹. "}, "known_errors": ["Where 17 saddles from the same search were set against experiments, mostly for small molecules on silicon and metals, r²SCAN+rVV10's energy from the gas was off by 0.38 eV on average (70% of their mean size), and too low in 16. Against seven measured activation energies of eliminations from silanes, halodisilanes and germanes in the gas, r²SCAN+rVV10 with zero-point terms was off by 0.18 eV on average (8%), and missed our mark on the changes between like reactions (0.28 eV off, or about 100% of their mean size). On those molecules ωB97M-V (7%) and CCSD(T) (5%) met our marks. The highest step of one atom's removal didn't predict the measured activation energies of eight whole etches of Si and SiO₂, and missed our mark. Three of those, all by halogens or their atoms, had a stage for which no path to a stable product was found, and the other five were off by 0.8 eV on average (about 80%). These checks, and any counts of repeated searches, are from calculations in our DFT code, another code. The quickest 26 of 28 steps that were searched afresh in both codes had the same sort of outcome, though in one a search found only a part of the path. Their r²SCAN+rVV10 barriers and other energies differed by a mean 0.018 eV (under 2%), and by at most 0.05 eV but for two reaction energies (0.13 and 0.28 eV), whose searches probably found different products. The other 2 weren't compared.", "In a random 44 steps with a whole barrier, a harder search from another seed moved that by a mean 0.04 eV (3%), and lowered no highest saddle by over 0.05 eV, but in two it found only a barrier 0.3 or 0.5 eV (5 or 48%) higher. Of eight with a partial or stray path, it lowered one by 1.05 eV (75% of those barriers' mean). Of 11 with no barrier, it gave a saddle in one. ", "Energies are electronic ones, extrapolated to no smearing, with no zero-point, thermal or entropy terms and no spin–orbit coupling. They hold for this slab and coverage, and the slab's size wasn't varied for this case.", "Only this bond was searched, so the etchant may react more easily at another. "], "doubts": ["Some of these results are doubtful; see the notes after them."], "reacting_bonds": {"mechanism_searched": "A search for the cleavage of just this bond found no path from the whole etchant and surface. So this one asked only for one F–F bond's parting beside it, and the equation tells what followed.", "how_the_search_began": "side on", "bonds_to_break": ["F81–F82"], "pairs_that_the_search_drew_together": ["C49–F81", "Si41–F82"], "bonds_free_to_break_or_stay": ["C49–Si41"]}, "outcome": "One saddle was found on the path.", "values": [{"quantity": "barrier", "definition": "The energy of the saddle less that of the adsorbed complex. The path itself starts 0.12 eV above the latter, and no barrier between those two was calculated.", "eV": {"r²SCAN+rVV10": 0.13, "HSE06-D3(BJ)": 0.22, "rev-vdW-DF2": 0.11, "RPBE": 0.19}, "agreement": "The slab's 3 methods with dispersion span 0.11 eV, or 85% of r²SCAN+rVV10's value.", "zero_point_term_to_add_eV": {"r²SCAN+rVV10": -0.02}}, {"quantity": "saddle's energy from the gas", "definition": "The energy of the saddle less that of the reactants apart. It's negative where the saddle lies below the gas's level.", "eV": {"r²SCAN+rVV10": -0.11, "HSE06-D3(BJ)": 0.15, "rev-vdW-DF2": -0.07, "RPBE": 0.37}, "agreement": "The slab's 3 methods with dispersion disagree on the sign, and span 0.26 eV, or 236% of r²SCAN+rVV10's value. RPBE, without dispersion, has the opposite sign to r²SCAN+rVV10.", "zero_point_term_to_add_eV": {"r²SCAN+rVV10": 0.0}}, {"quantity": "reverse barrier", "definition": "The energy of the saddle less that of the path's end.", "eV": {"r²SCAN+rVV10": 6.04, "HSE06-D3(BJ)": 5.97, "rev-vdW-DF2": 5.75, "RPBE": 5.45}, "agreement": "The slab's 3 methods with dispersion span 0.29 eV, or 5% of r²SCAN+rVV10's value.", "zero_point_term_to_add_eV": {"r²SCAN+rVV10": -0.05}}, {"quantity": "largest rise", "definition": "Each method's own largest rise from one state to a later one, between the reactants and the products, among the states that it calculated. In r²SCAN+rVV10 it's from the adsorbed complex to the saddle.", "eV": {"r²SCAN+rVV10": 0.13, "HSE06-D3(BJ)": 0.22, "rev-vdW-DF2": 0.11, "RPBE": 0.37}, "agreement": "The slab's 3 methods with dispersion span 0.11 eV, or 85% of r²SCAN+rVV10's value.", "zero_point_term_to_add_eV": {"r²SCAN+rVV10": -0.02}}, {"quantity": "adsorption energy", "definition": "The energy of the adsorbed complex less that of the reactants apart. It's negative where the gas binds, before it reacts. Only places near the reacting sites were searched.", "eV": {"r²SCAN+rVV10": -0.25, "HSE06-D3(BJ)": -0.06, "rev-vdW-DF2": -0.17, "RPBE": 0.18}, "agreement": "The slab's 3 methods with dispersion agree on the sign, and span 0.19 eV, or 76% of r²SCAN+rVV10's value. RPBE, without dispersion, has the opposite sign to r²SCAN+rVV10.", "zero_point_term_to_add_eV": {"r²SCAN+rVV10": 0.02}}, {"quantity": "reaction energy", "definition": "The energy of the path's end less that of the reactants apart. It's negative where the step releases energy. The product is the minimum in which this path ends, and may not be the lowest.", "eV": {"r²SCAN+rVV10": -6.15, "HSE06-D3(BJ)": -5.81, "rev-vdW-DF2": -5.82, "RPBE": -5.08}, "agreement": "The slab's 3 methods with dispersion agree on the sign, and span 0.34 eV, or 6% of r²SCAN+rVV10's value. RPBE, without dispersion, has the same sign as r²SCAN+rVV10.", "zero_point_term_to_add_eV": {"r²SCAN+rVV10": 0.06}}], "rate_constants": {"about": "log₁₀ of rates in s⁻¹ over one saddle at one site, by harmonic transition-state theory. Each takes its method's energies, and r²SCAN+rVV10's quantum vibrations of the atoms that the zero-point terms cover, with those under 50 cm⁻¹ raised to that. The spread is that of the methods with dispersion. It isn't the whole error, since tunnelling, other paths, anharmonic motion and the other atoms' entropy are left out. None is given where a barrier is too low for the theory, or from a molecule that the method binds by under 3kT. They haven't been checked against measurements, and aren't rates of growth or etching.", "tables": [{"of": "From the gas over the saddle. It's for a free site and an ideal gas at 1 Torr, and holds while adsorbed molecules mostly desorb again. None is given where they would mostly fill the site.", "rates": [{"celsius": 25, "log10_per_second": {"r²SCAN+rVV10": 4.5, "HSE06-D3(BJ)": 0.0, "rev-vdW-DF2": 3.7, "RPBE": -3.7}, "spread_in_decades": 4.5}, {"celsius": 250, "log10_per_second": {"r²SCAN+rVV10": 4.0, "HSE06-D3(BJ)": 1.4, "rev-vdW-DF2": 3.5, "RPBE": -0.7}, "spread_in_decades": 2.6}, {"celsius": 600, "log10_per_second": {"r²SCAN+rVV10": 3.8, "HSE06-D3(BJ)": 2.3, "rev-vdW-DF2": 3.5, "RPBE": 1.0}, "spread_in_decades": 1.5}]}, {"of": "From the adsorbed complex over the saddle. The molecule can desorb instead, so this doesn't rank gases by how readily they react.", "rates": [{"celsius": 25, "log10_per_second": {"r²SCAN+rVV10": 10.4, "HSE06-D3(BJ)": null, "rev-vdW-DF2": 10.9, "RPBE": null}}, {"celsius": 250, "log10_per_second": {"r²SCAN+rVV10": 11.3, "HSE06-D3(BJ)": null, "rev-vdW-DF2": 11.6, "RPBE": null}}]}, {"of": "Backwards from the path's end over the saddle. ", "rates": [{"celsius": 25, "log10_per_second": {"r²SCAN+rVV10": -87.5, "HSE06-D3(BJ)": -86.4, "rev-vdW-DF2": -82.8, "RPBE": -77.6}, "spread_in_decades": 4.7}, {"celsius": 250, "log10_per_second": {"r²SCAN+rVV10": -43.7, "HSE06-D3(BJ)": -43.1, "rev-vdW-DF2": -41.0, "RPBE": -38.0}, "spread_in_decades": 2.7}, {"celsius": 600, "log10_per_second": {"r²SCAN+rVV10": -20.5, "HSE06-D3(BJ)": -20.1, "rev-vdW-DF2": -18.8, "RPBE": -17.0}, "spread_in_decades": 1.7}]}]}, "notes": ["Where two minima follow each other on the path, the saddle between them wasn't located. They can differ in conformation or in bonding.", "In the potential, 10 of the 10 paths that were found reached the product with no saddle."], "states": {"about": "All of these are r²SCAN+rVV10's, unless a key names another method. An atom's number is its place in the cell, and a bonded neighbour is any atom within about 1.3 times the sum of the covalent radii, which at a saddle can be a mere contact. Energies count from the surface before the step, with any arriving gas far away. An imaginary wavenumber is from DFT's curvature along a direction that the optimiser's model gave, so its size is roughly a lower limit. A slab's gap and edges are those of the whole thin slab at its k-points, surface states and underside included, so they aren't the material's own. Those points omit Γ, so they can overstate even the slab's gap, and serve only to compare states. Where a molecule has no bound empty level, its LUMO is a state of its box. The dipole is the whole cell's, and is positive where its positive end is on top. Bader's charges are left out where their basins were doubtful, and on a slab with covalent bonds between like atoms, where their signs can mislead. Hirshfeld's are on another scale, and are usually several times smaller. ", "in_order": [{"state": "the surface before the step", "is": "a minimum", "lengths_Å": {"C49–Si41": 1.98}, "bonded_neighbours_Å": {"Si41": "C49 1.98, Si37 2.34, Si34 2.40, Si50 2.41", "C49": "F73 1.41, Si48 1.98, Si41 1.98, Si52 2.02"}, "hirshfeld_charges_e": {"Si41": 0.08, "C49": -0.12}, "gap_eV": {"r²SCAN+rVV10": 1.37, "HSE06-D3(BJ)": 1.84}, "band_edges_from_the_vacuum_eV": {"r²SCAN+rVV10": {"highest_filled": -6.78, "lowest_empty": -5.4}, "HSE06-D3(BJ)": {"highest_filled": -7.14, "lowest_empty": -5.3}}, "dipole_e_Å": -1.0}, {"state": "the arriving gas", "is": "a molecule of F₂", "lengths_Å": {"F81–F82": 1.4}, "bonded_neighbours_Å": {"F81": "F82 1.40", "F82": "F81 1.40"}, "hirshfeld_charges_e": {"F81": 0.0, "F82": 0.0}, "homo_lumo_gap_eV": {"r²SCAN+rVV10": 4.66, "HSE06-D3(BJ)": 7.13}}, {"state": "the adsorbed complex", "is": "a minimum off the path, the lowest that was found with the gas whole, which may lie at another site", "energy_eV": -0.25, "lengths_Å": {"F81–F82": 1.41, "F82–F74": 2.46, "F81–F76": 2.56}, "bonded_neighbours_Å": {"F74": "Si50 1.61", "F76": "Si52 1.60", "F81": "F82 1.41", "F82": "F81 1.41"}, "hirshfeld_charges_e": {"F74": -0.18, "F76": -0.18, "F81": 0.03, "F82": 0.03}, "gap_eV": {"r²SCAN+rVV10": 0.7, "HSE06-D3(BJ)": 1.83}, "dipole_e_Å": -0.98}, {"state": "the path's start", "is": "a minimum", "energy_eV": -0.13, "lengths_Å": {"F81–F82": 1.4, "C49–F81": 4.61, "Si41–F82": 4.8, "C49–Si41": 1.98}}, {"state": "intermediate 1", "is": "a minimum", "energy_eV": -0.17, "lengths_Å": {"F81–F82": 1.41, "C49–F81": 4.07, "Si41–F82": 3.48, "C49–Si41": 1.99}}, {"state": "the saddle", "is": "a saddle", "energy_eV": -0.11, "lengths_Å": {"F81–F82": 1.43, "C49–F81": 3.78, "Si41–F82": 3.35, "C49–Si41": 1.99}, "bonded_neighbours_Å": {"Si41": "C49 1.99, Si37 2.35, Si34 2.41, Si50 2.42", "C49": "F73 1.41, Si48 1.99, Si41 1.99, Si52 2.02", "F81": "F82 1.43", "F82": "F81 1.43"}, "hirshfeld_charges_e": {"Si41": 0.07, "C49": -0.12, "F81": 0.01, "F82": 0.02}, "gap_eV": {"r²SCAN+rVV10": 0.51, "HSE06-D3(BJ)": 1.56}, "dipole_e_Å": -1.02}, {"state": "the path's end", "is": "a minimum", "energy_eV": -6.15, "lengths_Å": {"F81–F82": 2.72, "C49–F81": 4.86, "Si41–F82": 1.67, "C49–Si41": 2.0}, "bonded_neighbours_Å": {"Si41": "F82 1.67, C49 2.00, Si50 2.39, Si34 2.42, Si37 2.57", "C49": "F73 1.42, Si48 1.97, Si52 1.99, Si41 2.00", "F81": "Si54 1.73, Si46 1.85", "F82": "Si41 1.67"}, "hirshfeld_charges_e": {"Si41": 0.14, "C49": -0.12, "F81": -0.06, "F82": -0.22}, "gap_eV": {"r²SCAN+rVV10": 1.31, "HSE06-D3(BJ)": 1.73}, "dipole_e_Å": -1.0, "other_bonds_since_the_reactants": "Si46–F81 and Si54–F81 formed, and Si46–Si54 parted"}]}, "structures": {"about": "Positions in Å of the reacting groups and the atoms that hold them, with the vacuum along +z. The minima and saddles are r²SCAN+rVV10's. The slab is periodic in its plane, so two bonded atoms may be printed a cell apart.", "the path's start": "Si34 2.71 8.10 12.51; Si37 5.45 5.44 12.18; Si41 4.05 6.52 13.71; Si46 1.31 9.56 13.76; Si48 1.64 4.11 13.70; C49 3.24 4.92 14.57; Si50 5.85 7.56 14.92; Si52 4.66 3.49 14.75; Si54 -0.53 8.66 14.93; F73 2.89 5.27 15.89; F81 2.03 8.34 17.41; F82 3.29 8.53 18.00", "the saddle": "Si34 2.71 8.10 12.53; Si37 5.45 5.45 12.19; Si41 4.06 6.52 13.74; Si46 1.29 9.56 13.79; Si48 1.65 4.11 13.70; C49 3.24 4.91 14.57; Si50 5.91 7.54 14.93; Si52 4.67 3.48 14.75; Si54 -0.59 8.67 14.94; F73 2.88 5.23 15.90; F81 2.08 8.13 16.17; F82 3.42 8.04 16.67", "the path's end": "Si34 2.79 8.07 12.45; Si37 5.30 5.55 12.33; Si41 3.83 6.65 14.12; Si46 1.55 9.74 13.54; Si48 1.66 4.09 13.72; C49 3.24 4.81 14.67; Si50 5.86 7.57 14.99; Si52 4.71 3.48 14.75; Si54 -1.01 8.51 15.18; F73 2.82 4.90 16.02; F81 0.66 8.92 14.93; F82 2.86 7.36 15.27"}, "notes_on_the_results": {"doubts": ["By the path's end, Si46–Si54 parted too. The search didn't ask for that, and the energies include it."]}, "run_times": ["r²SCAN+rVV10 relaxation in VASP, with the learned potential PET-MAD choosing the steps, 2 runs (80 atoms): 794 to 811 s each on 16 vCPUs (AMD EPYC).", "r²SCAN+rVV10 single point in VASP, after a rough start in RPBE, 12 runs (80 to 82 atoms): 222 to 531 s each on 32 vCPUs (AMD EPYC, Intel Xeon).", "search for the step's paths with the learned potential PET-MAD and D3(BJ), 2 runs (82 atoms): 1,047 to 3,832 s each on 16 vCPUs (AMD EPYC).", "starts for a second search with the learned potential PET-MAD and D3(BJ), 2 runs (82 atoms): 270 to 368 s each on 8 vCPUs (AMD EPYC).", "searches for saddles and their ends with a learned potential, and not DFT, 2 runs (82 atoms): 30 to 148 s each on one shared H100.", "search for the lowest product with the learned potential PET-MAD and D3(BJ) (82 atoms): 229 s on 16 vCPUs (AMD EPYC).", "r²SCAN+rVV10 relaxation of a molecule in VASP, with the learned potential PET-MAD choosing the steps (2 atoms): 123 s on 8 vCPUs (AMD EPYC).", "r²SCAN+rVV10 single point of a molecule in VASP, after a rough start in RPBE (2 atoms): 95 s on 8 vCPUs (AMD EPYC).", "r²SCAN+rVV10 relaxation in VASP, with the learned potential PET-MAD choosing the steps, 6 runs (80 to 82 atoms): 296 to 1,131 s each on 32 vCPUs (AMD EPYC, Intel Xeon).", "rev-vdW-DF2 single point of a molecule in VASP, after a rough start in RPBE (2 atoms): 82 s on 8 vCPUs (AMD EPYC).", "RPBE single point of a molecule in VASP, after a rough start in RPBE (2 atoms): 48 s on 8 vCPUs (AMD EPYC).", "HSE06-D3(BJ) single point of a molecule in VASP, after a rough start in RPBE (2 atoms): 30 s on 8 vCPUs (AMD EPYC).", "rev-vdW-DF2 single point in VASP, after a rough start in RPBE, 6 runs (80 to 82 atoms): 158 to 4,571 s each on 16 vCPUs (AMD EPYC, Intel Xeon).", "RPBE single point in VASP, after a rough start in RPBE, 6 runs (80 to 82 atoms): 134 to 1,093 s each on 16 vCPUs (AMD EPYC, Intel Xeon).", "HSE06-D3(BJ) single point in VASP, after a rough start in RPBE, 6 runs (80 to 82 atoms): 671 to 1,490 s each on 32 vCPUs (AMD EPYC, Intel Xeon).", "r²SCAN+rVV10 force constants by finite differences in VASP, 6 runs (80 to 82 atoms): 2,643 to 6,492 s each on 32 vCPUs (AMD EPYC, Intel Xeon).", "r²SCAN+rVV10 force constants by finite differences in VASP (2 atoms): 323 s on 8 vCPUs (AMD EPYC).", "r²SCAN+rVV10 search for saddles and their ends in VASP, with the learned potential PET-MAD choosing the steps (82 atoms): 17,830 s on 32 vCPUs (Intel Xeon).", "search for open lines to the bond with the learned potential PET-MAD and D3(BJ) (82 atoms): 556 s on 16 vCPUs (AMD EPYC).", "search for an intact product with the learned potential PET-MAD and D3(BJ) (82 atoms): 365 s on 16 vCPUs (Intel Xeon)."]}